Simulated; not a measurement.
{"formula": "La2Rh2CuGe3", "space_group": "Amm2", "property": "surface energy and work function", "of": {"face": "(0 0 1)", "terminations": ["half a plane of La, with Ge at 1.29 Å and 2 Rh at 2.59 Å beneath it as cut", "half a plane of La, with Ge at 1.32 Å and Cu at 2.47 Å beneath it as cut"]}, "method": {"name": "r²SCAN on a slab", "program": "dft", "known_error": "In our r²SCAN tests, work functions were 0.2 eV too low on average and up to 0.7 (37 faces of 16 crystals), and five elements' mean surface energies within 21% of measurement; compounds' are untested."}, "notes": ["The slab was started in the crystal's magnetic order, and no other was tried at the face.", "The surface stress is rough: in our test on one face of a metal, it went from 0.8 to 1.9 N/m with the mesh and the thickness.", "The cut leaves half of one plane on each side, and a face that ends in a whole plane can have very different values.", "The cut breaks 22.5 La–Ge (3.25 to 3.26 Å), 11.2 La–Rh (3.34 to 3.35 Å), 5.6 Ge–Ge (2.62 Å) and 5.6 La–Cu (3.25 Å) bonds per nm², for the two new faces together.", "The slab's two sides differ, so its energy and stress are their means, and any pair of numbers is in the order of the terminations.", "The slab is bare and stoichiometric. A learned potential (PET-OMat) chose its cut and starting positions, from which r²SCAN relaxed it, with its middle held. A reconstruction may have been missed, and no other thickness was tried."], "values": {"mean_surface_energy_J_per_m2": 1.29, "work_function_eV": [2.45, 2.26], "mean_tensile_surface_stress_averaged_over_directions_N_per_m": 1.0, "outer_atoms_move_out_from_slab_middle_A": [{"La": -0.4}, {"La": -0.08}]}, "structure": {"cell": {"a": 4.208, "b": 4.226, "c": 17.781}, "sites": [["La", "2a", 0, 0, 0], ["La", "2b", 0.5, 0, 0.2108], ["Rh", "2a", 0, 0, 0.3539], ["Rh", "2b", 0.5, 0, 0.8543], ["Cu", "2a", 0, 0, 0.639], ["Ge", "2a", 0, 0, 0.779], ["Ge", "2b", 0.5, 0, 0.4273], ["Ge", "2b", 0.5, 0, 0.5744]], "relaxed_in": "r²SCAN", "starting_structure": "a calculated one, made by putting other elements into a structure from the Materials Project or the Crystallography Open Database and relaxing it with the learned potential PET-OMat", "slab": {"atoms": 32, "thickness_A": 17.8, "surface_cell": {"a": 4.21, "b": 8.45, "gamma": 90.0}}}, "ground_state": {"method": "r²SCAN", "program": "dft", "energy_above_hull_meV_per_atom": 0, "magnetic_order": "none"}, "notes_on_the_results": {"notes": ["Another cut of this face gives 1.18 J/m², as the mean of its two sides."]}, "run_times": {"this_property": ["The learned potential PET-OMat, first guess at the structure, which DFT may not use (8 atoms): 11 s on 4 vCPUs (AMD EPYC).", "The learned potential PET-OMat, screening and relaxations of candidate slabs, 3 runs (at most 96 atoms): from 27 s (1 face) to 3.9 min (14 faces) on 16 vCPUs (AMD EPYC), summing to 4.9 min.", "r²SCAN relaxation in a fixed cell, 6 runs (spin-polarised, cell with vacuum): from 1.9 min (24 atoms, 36 k-points, 6 steps) to 17 min (40 atoms, 27 k-points, 9 steps) on 16 vCPUs, summing to 30 min.", "r²SCAN single point, 10 runs: from 32 s (8 atoms, 1,248 k-points) to 7.6 min (32 atoms, 91 k-points, spin-polarised, cell with vacuum) on 16 vCPUs, summing to 27 min.", "Together these used 17 vCPU-hours.", "These runs were for 4 cuts of its faces together."]}}